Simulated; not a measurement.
{"material": "amorphous SiO₂/largely crystalline HfO₂ with an oxide layer of 75% La and 25% P", "family": "dipole layers between amorphous silica and largely crystalline hafnia", "design": {"dopant": "La", "codopant": "P", "share": 25}, "added_cations_1e14_per_cm2": {"La": 5.44, "P": 1.81}, "method": "Learned potentials made this structure. NEP89 quenched the two films, and PET-MAD relaxed them, and then, with every mass set to 25 u, melted the middle of the stack at 5000 K, held it at 3200 K for 4.5 ps, cooled it to 1400 K in 9 ps and then to 100 K, and relaxed it. r²SCAN at 500 eV (PAW, Γ point, dipole correction) then relaxed it for up to 12 steps, towards 0.12 eV/Å. Atoms tagged 0 stayed where the potentials put them, and those tagged 2 moved as one body. The undoped stacks' and crystalline oxides' values were calculated beforehand in the DFT code, with the same PAW files. A threshold shift is the vacuum step of a blank, which is the same stack with a layer of HfO₂, less this stack's. In trials with P alone, no chain of bonds joined the silica to the hafnia in 3 of 16 cells. The shift of such a cell is that of two separate faces with the oxide between them, and not of a bonded gate stack.", "check_against_measurements": "This method missed its check: for six elements, differences between mean shifts were 0.32 V off, where 0.25 was allowed and predicting no change gives 0.44. That supports a large change's direction, and not its size. The other quantities are unchecked. No measured shift was compared for P.", "limits": "There is no silicon channel, gate metal or fixed charge, and the layer was put at the interface by hand. The potentials have no explicit long-range electrostatics. PET-MAD's energies favour large dipoles more than r²SCAN's do, so it probably exaggerates differences between layers. The slab's free faces can set its gap. The melt's height is fixed by an assumed volume for each oxide, which the added thickness mostly repeats.", "note": "This is one small glass. Its step scatters from glass to glass by 0.6 to 1.2 V, depending on the layer, so only the mean of many is a prediction. A state's shares are as the DFT code divides it among the atoms, and another division would give other shares.", "zero_of_the_shifts": "The blank only adds HfO₂ to HfO₂, which should shift nothing, yet its vacuum step lies 0.26 ± 0.05 V from that of the stack with no layer, for an unknown cause. So the zero of these shifts is unsure by about that much, and those from the blank were mostly more negative than the measured ones.", "threshold_shift_of_all_cells_V": {"mean": -0.515, "standard_error": 0.074, "cells": 128, "mean_from_the_stack_with_no_layer": -0.25}, "r2SCAN": {"vacuum_step_hafnia_less_silica_eV": 0.19, "slab_gap_eV": 3.701, "highest_filled_state_shares": {"O": 0.96, "Si": 0.0, "Hf": 0.04, "La": 0.0, "P": 0.0}, "lowest_empty_state_shares": {"O": 0.05, "Si": 0.0, "Hf": 0.0, "La": 0.95, "P": 0.0}, "threshold_shift_V": -1.605, "largest_force_left_eV_per_angstrom": 0.903, "dopants": {"La": {"effective_coordination_number": 5.35, "oxygen_bond_angstrom": 2.432, "share_of_its_oxygens_on_Si": 0.3, "share_of_its_oxygens_on_Hf": 0.67}, "P": {"effective_coordination_number": 3.92, "oxygen_bond_angstrom": 1.542, "share_of_its_oxygens_on_Si": 0.25, "share_of_its_oxygens_on_Hf": 0.25}}, "Si_O_Si_bridges": 43, "oxygens_on_one_Si": 10, "O_O_bonds": 0}, "structure_from_the_learned_potentials": {"cell_angstrom": [10.5, 10.5, 29.0], "elements": "O O O O O Si Si O Si Si Si O Si Si O O O Si O Si Si O O Si Si Si O O O O O Si O O O O O O O O Si O O O Si O O O O O O O O Si O O O Si Si O Si Si Si O Si O Si O O O O O Hf O O O Hf O Hf O O O O O O O Hf O O O Hf Hf O O O O Hf O O O O O O Hf Hf O Hf O Hf O O Hf O O Hf Hf O O Hf O Hf O Hf O Hf O Hf O O Hf O Hf O O Hf O O O O O O O Hf Hf O O La O O P La O La O La O O La O O O P O La O O", "tags": "1010110000001111001011010011000100110011101000010101110010110100101101102112222212121122122122212121111111122221112221122112111222121212212112111111111111111111111111", "positions_angstrom": [[9.581, 7.619, 10.153], [6.463, 9.793, 5.058], [8.501, 6.249, 12.164], [7.145, 3.904, 5.439], [5.987, 5.135, 12.549], [9.288, 0.88, 8.786], [5.062, 9.721, 5.896], [4.737, 3.018, 5.982], [2.286, 0.317, 5.976], [1.471, 7.931, 7.245], [6.609, 5.971, 8.331], [3.157, 4.156, 7.712], [1.692, 5.086, 11.678], [9.583, 6.217, 10.986], [1.237, 8.216, 8.827], [1.231, 3.631, 12.026], [5.326, 6.929, 7.957], [5.747, 4.28, 6.174], [2.805, 5.741, 12.718], [3.699, 2.698, 7.172], [0.231, 8.763, 9.973], [4.851, 4.181, 10.326], [3.79, 0.089, 5.34], [5.646, 5.483, 11.05], [8.681, 3.822, 6.007], [6.807, 9.943, 8.325], [7.244, 8.486, 12.062], [5.069, 7.1, 11.087], [4.597, 8.189, 5.786], [6.177, 4.528, 7.724], [0.676, 4.201, 8.351], [4.305, 2.681, 9.907], [8.748, 3.639, 7.627], [8.982, 10.395, 5.119], [0.526, 6.212, 11.741], [6.816, 5.793, 9.916], [1.889, 9.407, 6.687], [8.011, 6.479, 7.61], [9.98, 10.205, 9.658], [7.664, 0.755, 8.803], [2.16, 4.172, 9.006], [4.516, 2.015, 8.391], [7.146, 1.062, 15.51], [9.978, 0.842, 7.335], [9.97, 1.032, 5.719], [5.452, 10.163, 7.435], [8.366, 7.775, 5.296], [2.636, 2.806, 9.842], [2.732, 6.909, 6.992], [4.906, 9.568, 11.806], [0.962, 0.732, 5.112], [2.971, 0.451, 12.582], [4.8, 1.638, 11.043], [5.951, 8.502, 11.1], [9.45, 2.54, 5.36], [2.49, 1.681, 6.849], [6.409, 9.071, 9.642], [7.912, 9.303, 5.637], [10.258, 8.434, 15.026], [0.004, 7.116, 15.846], [9.066, 6.73, 6.351], [8.097, 7.534, 13.087], [4.341, 6.862, 6.647], [4.889, 5.607, 5.742], [4.529, 0.614, 12.276], [9.337, 5.275, 5.669], [9.711, 3.798, 8.914], [9.5, 9.656, 15.82], [0.046, 7.358, 6.681], [2.28, 5.315, 10.142], [9.382, 4.888, 10.057], [7.828, 9.237, 7.271], [9.386, 9.381, 22.402], [1.488, 6.01, 19.594], [6.615, 2.412, 20.234], [10.499, 0.631, 22.123], [6.718, 7.63, 23.493], [5.566, 2.381, 23.932], [4.127, 2.379, 22.413], [2.758, 9.372, 23.875], [8.567, 9.387, 20.18], [0.314, 5.881, 23.938], [8.762, 7.637, 18.058], [5.567, 5.884, 23.932], [1.827, 5.02, 15.009], [9.094, 5.809, 20.219], [6.719, 4.132, 23.498], [2.757, 5.876, 23.886], [3.809, 9.421, 20.371], [10.5, 4.129, 22.126], [9.384, 2.381, 22.405], [2.687, 7.684, 19.805], [2.721, 0.629, 21.927], [5.247, 4.129, 22.116], [2.758, 2.371, 23.891], [5.426, 1.043, 13.594], [9.385, 5.881, 22.401], [3.913, 2.359, 20.298], [0.315, 2.378, 23.942], [9.231, 2.362, 20.224], [3.325, 7.11, 14.64], [9.097, 3.964, 18.068], [1.348, 3.887, 17.991], [5.222, 2.176, 18.738], [0.007, 2.312, 18.426], [6.618, 5.629, 19.594], [6.23, 5.371, 14.652], [5.248, 7.627, 22.107], [4.13, 5.877, 22.412], [2.724, 7.617, 21.927], [8.006, 2.385, 23.87], [7.819, 7.429, 19.774], [4.038, 4.051, 18.26], [3.948, 5.904, 20.222], [1.467, 7.626, 23.512], [1.465, 4.126, 23.518], [7.974, 4.131, 21.913], [3.534, 7.484, 17.988], [5.118, 6.198, 18.312], [7.974, 0.635, 21.913], [6.715, 0.632, 23.496], [1.689, 9.277, 19.041], [2.532, 0.543, 19.783], [8.006, 9.382, 23.863], [2.568, 4.18, 19.709], [1.414, 2.279, 19.931], [7.858, 0.762, 19.801], [2.722, 4.119, 21.934], [0.316, 9.379, 23.939], [4.131, 9.377, 22.404], [8.729, 1.161, 17.983], [1.467, 0.627, 23.514], [1.024, 0.834, 17.58], [0.002, 7.632, 22.118], [7.827, 4.047, 19.728], [5.567, 9.381, 23.926], [8.007, 5.885, 23.865], [3.634, 0.923, 18.135], [7.977, 7.629, 21.91], [1.208, 9.183, 14.696], [6.302, 0.408, 18.564], [5.245, 0.631, 22.111], [0.276, 0.796, 15.418], [8.045, 2.782, 16.542], [5.736, 5.981, 16.472], [4.203, 4.711, 14.578], [0.873, 1.382, 11.741], [9.463, 8.245, 13.59], [7.198, 7.12, 14.344], [5.633, 0.952, 15.18], [7.367, 9.29, 17.03], [7.534, 4.041, 15.129], [2.781, 3.102, 16.229], [1.084, 9.17, 11.267], [2.551, 8.552, 12.852], [2.241, 1.087, 15.324], [10.324, 1.116, 13.533], [10.414, 5.992, 17.832], [6.688, 3.349, 17.917], [10.039, 2.51, 16.139], [5.152, 10.069, 15.643], [3.01, 5.652, 14.331], [6.192, 7.942, 18.646], [2.851, 9.622, 16.808], [4.962, 2.12, 15.872], [9.718, 2.276, 9.576]]}, "structure_after_r2SCAN": {"cell_angstrom": [10.5, 10.5, 29.0], "elements": "O O O O O Si Si O Si Si Si O Si Si O O O Si O Si Si O O Si Si Si O O O O O Si O O O O O O O O Si O O O Si O O O O O O O O Si O O O Si Si O Si Si Si O Si O Si O O O O O Hf O O O Hf O Hf O O O O O O O Hf O O O Hf Hf O O O O Hf O O O O O O Hf Hf O Hf O Hf O O Hf O O Hf Hf O O Hf O Hf O Hf O Hf O Hf O O Hf O Hf O O Hf O O O O O O O Hf Hf O O La O O P La O La O La O O La O O O P O La O O", "tags": "1010110000001111001011010011000100110011101000010101110010110100101101102112222212121122122122212121111111122221112221122112111222121212212112111111111111111111111111", "positions_angstrom": [[9.465, 7.53, 10.081], [6.463, 9.793, 5.058], [8.362, 6.06, 12.074], [7.145, 3.904, 5.439], [5.803, 5.163, 12.483], [9.273, 0.841, 8.783], [5.062, 9.721, 5.896], [4.737, 3.018, 5.982], [2.286, 0.317, 5.976], [1.471, 7.931, 7.245], [6.609, 5.971, 8.331], [3.157, 4.156, 7.712], [1.615, 5.094, 11.621], [9.483, 6.139, 10.933], [1.191, 8.188, 8.822], [1.176, 3.642, 11.959], [5.326, 6.929, 7.957], [5.747, 4.28, 6.174], [2.707, 5.769, 12.673], [3.699, 2.698, 7.172], [0.126, 8.679, 9.954], [4.799, 4.19, 10.248], [3.79, 0.089, 5.34], [5.544, 5.499, 10.968], [8.681, 3.822, 6.007], [6.807, 9.943, 8.325], [7.155, 8.333, 12.051], [4.967, 7.099, 10.963], [4.597, 8.189, 5.786], [6.177, 4.528, 7.724], [0.676, 4.201, 8.351], [4.263, 2.681, 9.883], [8.748, 3.639, 7.627], [8.982, 10.395, 5.119], [0.425, 6.181, 11.674], [6.784, 5.797, 9.91], [1.889, 9.407, 6.687], [8.011, 6.479, 7.61], [9.873, 10.085, 9.572], [7.641, 0.777, 8.767], [2.155, 4.17, 9.002], [4.516, 2.015, 8.391], [6.645, 0.645, 15.401], [9.978, 0.842, 7.335], [9.97, 1.032, 5.719], [5.452, 10.163, 7.435], [8.366, 7.775, 5.296], [2.609, 2.804, 9.813], [2.732, 6.909, 6.992], [4.896, 9.543, 11.713], [0.962, 0.732, 5.112], [2.844, 0.289, 12.269], [4.789, 1.636, 10.983], [5.91, 8.458, 11.042], [9.45, 2.54, 5.36], [2.49, 1.681, 6.849], [6.439, 9.042, 9.616], [7.912, 9.303, 5.637], [10.079, 8.265, 14.936], [0.106, 7.102, 15.91], [9.066, 6.73, 6.351], [7.997, 7.331, 13.023], [4.341, 6.862, 6.647], [4.889, 5.607, 5.742], [4.396, 0.553, 12.112], [9.337, 5.275, 5.669], [9.724, 3.739, 8.903], [9.062, 9.358, 15.58], [0.046, 7.358, 6.681], [2.261, 5.339, 10.112], [9.315, 4.809, 10.016], [7.828, 9.237, 7.271], [8.921, 8.948, 22.103], [1.029, 5.586, 19.36], [6.182, 1.93, 19.884], [10.034, 0.198, 21.823], [6.253, 7.198, 23.194], [5.101, 1.948, 23.633], [3.662, 1.946, 22.113], [2.293, 8.94, 23.575], [8.201, 8.951, 19.887], [-0.151, 5.448, 23.639], [8.212, 7.144, 17.708], [5.102, 5.451, 23.633], [1.548, 4.906, 14.811], [8.65, 5.408, 19.919], [6.254, 3.699, 23.199], [2.292, 5.443, 23.587], [3.354, 8.965, 20.076], [10.035, 3.696, 21.826], [8.918, 1.948, 22.106], [2.208, 7.261, 19.554], [2.256, 0.196, 21.628], [4.782, 3.696, 21.817], [2.293, 1.939, 23.592], [5.083, 1.05, 13.508], [8.92, 5.448, 22.102], [3.482, 1.919, 19.954], [-0.15, 1.946, 23.643], [8.803, 1.95, 19.931], [3.025, 7.044, 14.688], [8.648, 3.576, 17.826], [0.915, 3.542, 17.698], [4.799, 1.683, 18.379], [-0.406, 1.951, 18.098], [6.17, 5.213, 19.366], [5.991, 5.234, 14.538], [4.783, 7.194, 21.808], [3.664, 5.444, 22.112], [2.259, 7.184, 21.627], [7.54, 1.952, 23.571], [7.374, 7.028, 19.514], [3.608, 3.713, 17.959], [3.492, 5.506, 19.94], [1.002, 7.194, 23.212], [1.0, 3.693, 23.219], [7.509, 3.698, 21.614], [3.076, 7.023, 17.743], [4.693, 5.768, 18.112], [7.509, 0.202, 21.614], [6.25, 0.199, 23.196], [1.215, 8.888, 18.744], [2.146, 0.116, 19.521], [7.54, 8.949, 23.564], [2.152, 3.762, 19.408], [0.988, 1.833, 19.574], [7.465, 0.311, 19.452], [2.257, 3.686, 21.635], [-0.15, 8.946, 23.64], [3.666, 8.944, 22.105], [8.369, 0.84, 17.682], [1.002, 0.194, 23.214], [0.712, 0.622, 16.979], [-0.463, 7.199, 21.818], [7.37, 3.606, 19.466], [5.102, 8.948, 23.626], [7.541, 5.452, 23.566], [3.237, 0.347, 17.874], [7.511, 7.196, 21.611], [0.944, 9.17, 14.546], [5.94, -0.033, 18.186], [4.78, 0.198, 21.811], [-0.296, 0.615, 15.055], [7.575, 2.392, 16.323], [5.537, 6.034, 16.299], [3.966, 4.649, 14.542], [0.701, 1.384, 12.003], [9.44, 7.887, 13.466], [7.124, 6.964, 14.327], [5.15, 0.625, 15.037], [6.777, 8.51, 16.575], [7.079, 3.736, 14.951], [2.263, 2.825, 15.886], [0.919, 9.052, 11.28], [2.473, 8.483, 12.74], [1.4, 1.43, 14.321], [9.562, 0.776, 13.208], [9.978, 5.592, 17.63], [6.211, 3.028, 17.653], [9.523, 2.316, 15.828], [4.56, 9.718, 15.184], [2.775, 5.591, 14.289], [5.7, 7.559, 18.513], [2.343, 8.993, 16.612], [4.457, 1.694, 15.874], [9.733, 2.222, 9.554]]}, "run_times": ["melt and quench of 2 cells with the learned potential PET-MAD, 64 runs (166 atoms): 2,518 to 6,995 s each on 4 vCPUs (AMD EPYC, Intel Xeon).", "r²SCAN relaxation, 128 runs (166 atoms): 120 to 967 s each on 16 vCPUs (AMD EPYC, Intel Xeon).", "HSE06 single point, 4 runs (166 atoms): 465 to 1,938 s each on 16 vCPUs (AMD EPYC, Intel Xeon)."]}